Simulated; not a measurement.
{"formula": "SrPd4Sn4", "space_group": "I4/m", "property": "relaxed structure and formation energy", "method": {"name": "r²SCAN", "program": "dft", "known_error": "On alloys and other crystals with few anions or none in our tests, it missed measured formation enthalpies by 0.05 eV per atom and volumes by 1.5% on average. Its competing phases and elements may have used any of our builds. Put on one zero, their energies agreed within 0.13 meV per atom in nine of ten, but about one magnetic run in fifty ended in another state."}, "notes": ["A learned potential took the relaxation's first steps, and DFT finished it. No distortion of lower symmetry was looked for, except any that an order of spins or orbitals brings, so the crystal may be unstable against one.", "The values with spin–orbit coupling rest on a further run, with no atom moved. All the others leave it out.", "The hull is built from a list of measured and predicted phases of these elements, in the same method. Most of those were relaxed by a learned potential and then loosely by DFT, which in a few left the potential's cell as it was.", "In our tests the cohesive energies of 22 transition metals missed by 0.4 eV per atom on average, and a compound carries its elements' errors in proportion.", "The states at the Fermi level are averaged over about 0.1 eV.", "The formation energy is relative to fcc Sr (ferromagnetic in r²SCAN, unlike the real metal; the moments lower that metal by about 8 meV per Sr atom), fcc Pd (ferromagnetic in r²SCAN, unlike the real metal; the moments lower that metal by about 10 meV per Pd atom) and grey Sn.", "Our list of phases has no other structure of this formula, so none was compared.", "r²SCAN puts grey tin, the reference for Sn, about 0.1 eV per atom too far below white tin, the metal (against the real difference in Mehl et al., arXiv:2010.07168). So a metal's formation energy can be about 0.1 eV too high for each Sn atom, as our fit to measured intermetallics also finds, with a wide scatter. That changes its energy above the hull only where elemental Sn is a competing phase."], "structure": {"cell": {"a": 9.128, "c": 5.128}, "sites": [["Sr", "2a", 0, 0, 0], ["Pd", "8h", 0.1757, 0.3221, 0], ["Sn", "8h", 0.1248, 0.6159, 0]], "relaxed_in": "r²SCAN", "before_relaxation": {"source": "a calculated one from the Alexandria database", "space_group": "I4/m", "cell": {"a": 9.2, "c": 5.181}, "sites": [["Sr", "2a", 0, 0, 0], ["Pd", "8h", 0.1753, 0.3214, 0], ["Sn", "8h", 0.1253, 0.6152, 0]]}}, "values": {"formation_energy_eV_per_atom": -0.544, "energy_above_hull_meV_per_atom": 94, "cohesive_energy_eV_per_atom": 4.02, "band_gap_eV": 0.0, "states_at_fermi_level_per_eV_per_atom": 0.18, "unenhanced_sommerfeld_coefficient_mJ_per_K2_per_mol_of_atoms": 0.43, "density_g_per_cm3": 7.68, "volume_Å3_per_atom": 23.74, "magnetic_order": "none", "formation_energy_with_spin_orbit_eV_per_atom": -0.539, "band_gap_with_spin_orbit_eV": 0.0, "states_at_fermi_level_with_spin_orbit_per_eV_per_atom": 0.17, "dimensions_of_bonding": 3, "is_polar": false, "nearest_neighbours_Å": {"Pd–Sn": 2.62, "Sr–Pd": 3.35}, "neighbours": {"Sr": "12 Pd (4 at 3.35 and 8 at 4.24 Å) and 4 Sn at 3.69 Å [8 more Sn at 4.41 Å]", "Pd": "5 Sn at 2.62 to 2.80 Å, 2 Pd at 3.19 Å and 3 Sr (1 at 3.35 and 2 at 4.24 Å) [4 more Pd at 4.12 Å]", "Sn": "5 Pd at 2.62 to 2.80 Å, 5 Sn (1 at 3.11 and 4 at 3.38 Å) and 1 Sr at 3.69 Å [2 more Sr at 4.41 Å]"}, "lowest_mixture_of_other_formulas": [{"formula": "SrPd2Sn2", "space_group": "P2_1/m", "share_of_atoms": 0.556, "formation_energy_eV_per_atom": -0.747, "structure_is_from": "OQMD"}, {"formula": "PdSn", "space_group": "Pnma", "share_of_atoms": 0.444, "formation_energy_eV_per_atom": -0.503, "structure_is_from": "the Materials Project"}], "energy_above_that_mixture_meV_per_atom": 94}, "notes_on_the_results": {"notes": ["No lower state came from starting with parallel spins.", "It has no gap, as the valence and conduction bands overlap, by at least 0.61 eV.", "With spin–orbit coupling it has no gap, as the valence and conduction bands overlap by at least 0.61 eV. Without it there is none, as they overlap by at least 0.61 eV. The two overlaps come from different k-points, so a change in them needn't all be the coupling's."]}, "run_times": {"relaxation_and_ground_state": ["The learned potential PET-MAD, first guess at the structure, which DFT may not use (9 atoms): 15 s on 4 vCPUs (AMD EPYC).", "r²SCAN single point, 5 runs (9 atoms): from 6 s (160 k-points, light settings) to 23 s (500 k-points) on 4 vCPUs, summing to 64 s.", "r²SCAN relaxation (9 atoms, 160 k-points, 4 steps): 6 s on 16 vCPUs (AMD EPYC).", "r²SCAN single point with band energies, 2 runs (9 atoms, 256 k-points): 12 s (bands at 193 k-points) and 16 s (bands at 550 k-points) on 16 vCPUs (AMD EPYC).", "r²SCAN single point with band energies, 2 runs (9 atoms, 256 k-points): 12 s (bands at 15 k-points) and 25 s (bands at 61 k-points) on 4 vCPUs.", "r²SCAN single point with density of states (9 atoms, 6×6×6 k-mesh, 12×12×12 k-mesh for the density of states): 11 s on 16 vCPUs (AMD EPYC).", "r²SCAN+SOC single point with density of states (9 atoms, 6×6×6 k-mesh, 12×12×12 k-mesh for the density of states): 58 s on 16 vCPUs (AMD EPYC).", "r²SCAN+SOC single point with band energies (9 atoms, 6×6×6 k-mesh, bands at 9 k-points): 12 s on 16 vCPUs (AMD EPYC).", "Together these used 38 vCPU-minutes."]}}